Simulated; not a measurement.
{"formula": "Bi3InMo2O12", "space_group": "C2/c", "property": "surface energy and band edges", "of": {"face": "(0 1 0)", "termination": "4 O, with 2 Mo at 0.97 Å, Bi at 1.35 Å, 4 O (out of 6 O) at 1.97 Å, 2 O (out of 6 O) at 2.88 Å, 2 Bi at 3.93 Å, In at 4.21 Å and 2 O at 5.03 Å beneath it as cut"}, "method": {"name": "r²SCAN on a slab, with HSE06 for the band edges that are marked so", "program": "dft", "known_error": "In our tests on ten faces, ionisation energies were on average 0.4 eV off in HSE06 and 0.8 in r²SCAN, and up to 1.1 and 1.7 too low (MgO), and seven faces' affinities 0.3 and 0.4 eV off on average, and up to 0.9 and 1.2; the surface energy is untested."}, "notes": ["The band edges are the crystal's own, and leave out the face's states in the gap.", "The cut isn't flat, but goes round some atoms.", "The cut breaks 9.0 Bi–O (2.60 to 2.62 Å) bonds per nm², besides 13.6 Bi–O (2.80 to 2.90 Å) contacts, for the two new faces together.", "The slab is bare and stoichiometric. A learned potential (PET-OMat) chose its cut and starting positions, from which r²SCAN relaxed it, with its middle held. A reconstruction may have been missed.", "The remaining notes are on the crystal's structure and ground state.", "With spin–orbit coupling a gap in r²SCAN is usually too narrow, so it needn't be nearer the real one than the gap without."], "caution": "The crystal's structure or ground state is in some doubt; see the notes after the results.", "values": {"surface_energy_J_per_m2": 0.63, "ionisation_energy_eV": 8.56, "electron_affinity_eV": 5.38, "ionisation_energy_hse06_eV": 9.1, "electron_affinity_hse06_eV": 5.15, "gap_at_face_eV": 2.81, "filled_surface_states_above_valence_top_eV": 0.38, "tensile_surface_stress_averaged_over_directions_N_per_m": 0.0, "outer_atoms_move_out_from_slab_middle_A": {"O": {"least": -0.35, "greatest": -0.14}}}, "structure": {"cell": {"a": 17.058, "b": 11.62, "c": 5.37, "beta": 104.87}, "sites": [["Bi", "4e", 0, 0.1601, 0.25], ["Bi", "8f", 0.1563, 0.3822, 0.4352], ["In", "4e", 0, 0.5937, 0.25], ["Mo", "8f", 0.1683, 0.1276, 0.9274], ["O", "8f", 0.0516, 0.2921, 0.5255], ["O", "8f", 0.0854, 0.477, 0.0869], ["O", "8f", 0.0957, 0.0428, 0.7197], ["O", "8f", 0.1159, 0.2146, 0.118], ["O", "8f", 0.2163, 0.2126, 0.7381], ["O", "8f", 0.2466, 0.045, 0.1326]], "relaxed_in": "r²SCAN", "starting_structure": "a guess, made by putting other elements into another crystal's structure, and relaxing or resizing it with learned potentials", "slab": {"atoms": 108, "thickness_A": 17.4, "surface_cell": {"a": 5.37, "b": 16.52, "gamma": 93.4}}}, "ground_state": {"method": "r²SCAN", "program": "dft", "energy_above_hull_meV_per_atom": 0, "magnetic_order": "none"}, "notes_on_the_results": {"notes": ["The values leave out spin–orbit coupling, which takes the crystal's gap from 3.18 to 3.03 eV, and can move both band edges.", "The remaining notes are on the crystal's structure and ground state.", "The ground state's band edges weren't searched for again with spin–orbit coupling, so its gap with that may be too wide.", "Without spin–orbit coupling, a wide gap in r²SCAN of an oxide of Bi is typically within about 10% of the measured edge of absorption."]}, "run_times": {"this_property": ["The learned potential PET-OMat, first guess at the structure, which DFT may not use (36 atoms): 17 s on 4 vCPUs (AMD EPYC).", "The learned potential PET-OMat, screening and relaxations of candidate slabs, 4 runs: from 2.1 min (at most 128 atoms, 1 face) to 17 min (at most 128 atoms, 13 faces) on 16 vCPUs (AMD EPYC), summing to 32 min.", "r²SCAN relaxation in a fixed cell, 6 runs (cell with vacuum): from 69 s (108 atoms, 6 k-points, 6 steps) to 2.2 min (108 atoms, 6 k-points, 7 steps) on 16 vCPUs (Intel Xeon), summing to 9.1 min.", "r²SCAN single point, 10 runs: from 17 s (72 atoms, 3 k-points, cell with vacuum) to 96 s (108 atoms, 8 k-points, cell with vacuum) on 16 vCPUs, summing to 7.5 min.", "r²SCAN single point, 2 runs (36 atoms, 24 k-points): 19 to 24 s each on 4 vCPUs (AMD EPYC).", "r²SCAN single point with band energies, 3 runs (108 atoms, 8 k-points, cell with vacuum): from 86 s (bands at 18 k-points) to 3.1 min (bands at 22 k-points) on 16 vCPUs, summing to 7.2 min.", "r²SCAN single point with band energies, 2 runs (36 atoms, bands at 1 k-point): 11 s (12 k-points) and 14 s (18 k-points) on 4 vCPUs (AMD EPYC).", "HSE06 single point with band energies (36 atoms, 12 k-points, bands at 4 k-points): 38 s on 16 vCPUs (AMD EPYC).", "HSE06 single point, 3 runs (72 atoms, cell with vacuum): from 94 s (3 k-points) to 5.3 min (6 k-points) on 16 vCPUs, summing to 11 min.", "Together these used 18 vCPU-hours.", "These runs were for 3 cuts of its faces together."]}}